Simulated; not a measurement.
{"capacitor": "A film of wurtzite Al₀.₆₇Sc₀.₃₃N (0001), 8 cation planes thick, at the polar bulk's lattice, between Ti-ended TiB₂(0001) electrodes", "model": "It's a periodic stack at 0 K, which starts as one domain with abrupt, coherent interfaces, though the search may move their outermost anions. One slab of the electrode joins the film's top to the next image's bottom, which shorts the capacitor. The cell's area is 27.6 Å², each plane has 3 of the film's cations, and the electrodes are strained onto it. The alloy is one ordered arrangement, with the same composition in every layer, and its rarer cations in zigzag chains of neighbours across the film, so its gap can differ from a random alloy's. Unless a change is named, the film starts stoichiometric, in whole bilayers. Polarisation is counted from the flat, layered form's, so it points to the metal-polar face.", "method": "Plane-wave PAW DFT in VASP 6.6.1 at 520 eV, with 6 irreducible k-points, Gaussian smearing of 0.15 eV and no spin. For each face the learned potential PET-MAD proposed structures, from a basin-hopping search of the registry and the outermost atoms' places, at one orientation of the electrode. Where it found several low ones, they were ranked by three DFT steps each, in a film of 6 cation planes whose middle was held as in the bulk. The whole stack's atoms and its third cell vector were then relaxed in r²SCAN+rVV10, with PET-MAD proposing the steps. Every other method is a single point on that structure. A barrier is the distance from the Fermi level to the film's band edge, extrapolated to its outermost cations along the straight line of the electrostatic potential at its middle's atoms, whose slope is the field. In a polar (001) fluorite that line is fitted with a tail from each face, which falls to 31% a plane, so its field is the one that the middle would have without the faces' distortions. r²SCAN+rVV10's edges are those of a crystal that repeats the film's middle, on a Γ-centred mesh and without spin–orbit coupling. Each other method's edges are those, moved by its difference from r²SCAN+rVV10 in the bulk. r²SCAN+rVV10, PBEsol, LDA and RPBE, whose gaps are too small, are each self-consistent in the whole stack, as is TASK, whose gap is wider. The values with HSE06's edges keep r²SCAN+rVV10's potential and Fermi level in the stack. The polarisation is the Berry phase of the crystal that repeats the middle, and the displacement field adds the electrons' response to the film's field, by PBEsol's optical permittivity. A layer's offset is null where it lacks a fifth or more of the bulk's anions. A contact is a pair within 1.2 times the sum of its covalent radii, and isn't a bond where anions lie between two metals.", "known_errors": "These ideal interfaces miss our marks against measured ones, which are rough, oxidised and full of defects. Our 52 barriers with HSE06's edges are a mean of 0.6 eV (28%) off, counting three that we couldn't calculate as wholly wrong, and their changes between electrodes 0.47 eV (94%), with 71% of signs right. In GaN the Fermi level always came out too near the valence band, by up to 1.2 eV. In our own tests, HSE06 in the whole stack differed from its edges alone by a mean of 0.15 eV, and by up to 0.7 (25%). An electrode twice as thick moved two stacks' barriers by up to 0.07 eV (3%), and Quantum ESPRESSO matched VASP's PBEsol barriers to a mean of 0.01 eV (under 1%). The barriers' changes on switching also miss our mark. Eight are a mean of 0.7 eV (130%) from measured ones, which is worse than guessing no change. SrRuO₃'s screening length on BaTiO₃ is 2.1 and 3.4 times two measured ones. An electrode twice as thick moved two stacks' changes by 0.05 eV (14 and 10%). Faces of nearly the same energy can have very different barriers, and the search can miss a lower one. Between HfO₂, Hf₀.₅Zr₀.₅O₂ and ZrO₂ on one electrode, beyond the usual shift between those films, 30% of the barriers differed by over 0.25 eV (14% of their mean), and the worst by 2.5 eV, which can reverse the change on switching. So such a difference may come from the face that was found, and not from the film or electrode.", "numerical_checks": "The relaxation took 5 DFT points, and left a largest force of 0.025 eV/Å. A single point with spin ended with moments of up to 0.27 µB, on Ti, and an energy 0.115 eV a cell lower. A finer k-mesh moves PBEsol's barriers by up to 0.012 eV (0.4% of its gap), and the voltage across the film from 1.021 to 1.027 V (by 1%). Spin moves r²SCAN+rVV10's barriers by up to 0.130 eV (4.0% of its gap), and the voltage across the film from 1.186 to 1.089 V (by 8%).", "doubts": ["The electrode is strained by up to 6.8%."], "the_film's_bulk": {"lattice": "stress-free", "atoms_in_its_cell": 12, "that_cell's_r²SCAN+rVV10_edges_A": [5.636, 5.657, 4.96], "angles_deg": [90.0, 90.0, 119.9], "gaps_eV": {"r²SCAN+rVV10": 3.28, "PBEsol": 2.8, "LDA": 2.75, "RPBE": 2.94, "TASK": 3.93, "HSE06": 4.2}, "the_polar_phase's_r²SCAN+rVV10_polarisation_across_the_film_uC_per_cm2": 106.3, "its_PBEsol_optical_permittivity": 5.7}, "the_electrodes": {"crystal": "AlB₂-type TiB₂", "face": "Ti-ended TiB₂(0001)", "r²SCAN+rVV10_bulk_a_b_c_A": [3.023, 3.023, 3.215], "principal_strains_to_fit_the_film_percent": [-6.3, -6.8], "atomic_planes": 7, "atoms_in_its_first_plane": {"Ti": 4}}, "on_switching": {"about": "The downward state is the upward one inverted. Each polarity has its own lowest interfaces, so these include any change in their bonding or registry, which a real electrode may not follow. The effective screening length is ε₀ times the barrier's change over the displacement field's, and is negative where that bonding outweighs the imperfect screening.", "either_electrode": {"electron_barrier_with_the_polarisation_pointing_away_less_towards_it_eV": {"r²SCAN+rVV10": -1.19, "PBEsol": -1.02, "LDA": -0.98, "RPBE": -1.07, "TASK": -1.36, "the_methods_agree_in_sign": "yes", "PBEsol_on_a_finer_k-mesh": -1.03, "r²SCAN+rVV10_with_spin": -1.09}, "r²SCAN+rVV10_effective_screening_length_A": -0.045}}, "polarised_upwards": {"outcome": "It stays polar, with 107% of the bulk's polarisation across its middle.", "between_the_outermost_cation_planes_A": 17.48, "barriers_at_the_bottom_and_top_eV": {"HSE06's edges on r²SCAN+rVV10's line-up": {"for_electrons": [0.9, 2.09], "for_holes": [3.43, 2.25]}, "r²SCAN+rVV10": {"for_electrons": [0.57, 1.75], "for_holes": [2.86, 1.67]}, "PBEsol": {"for_electrons": [0.42, 1.44], "for_holes": [2.52, 1.5]}, "LDA": {"for_electrons": [0.4, 1.38], "for_holes": [2.49, 1.51]}, "RPBE": {"for_electrons": [0.49, 1.56], "for_holes": [2.59, 1.53]}, "TASK": {"for_electrons": [0.78, 2.14], "for_holes": [3.29, 1.93]}, "PBEsol_on_a_finer_k-mesh": {"for_electrons": [0.41, 1.44], "for_holes": [2.53, 1.5]}, "r²SCAN+rVV10_with_spin": {"for_electrons": [0.53, 1.62], "for_holes": [2.89, 1.8]}}, "upward_field_in_the_film_MV_per_cm": {"r²SCAN+rVV10": 6.8, "PBEsol": 5.8, "LDA": 5.6, "RPBE": 6.1, "TASK": 7.8}, "r²SCAN+rVV10_in_the_middle": {"upward_polarisation_of_its_structure_at_no_field_uC_per_cm2": 113.3, "upward_displacement_field_uC_per_cm2": 116.7, "strain_across_the_film_percent": 0.9}, "r²SCAN+rVV10_cation_planes_from_the_bottom": {"height_A": [0.0, 2.47, 4.96, 7.47, 9.97, 12.47, 14.97, 17.48], "cations'_offset_above_their_layer's_anions_A": [0.65, 0.53, 0.54, 0.54, 0.55, 0.54, 0.53, 0.57], "that_offset_in_the_bulk_A": [0.5, 0.5, 0.5, 0.5, 0.5, 0.5, 0.5, 0.5], "states_at_the_Fermi_level_per_eV_and_cation": [0.15, 0.018, 0.0021, 0.00029, 0.00057, 0.0019, 0.024, 0.12], "cations'_mean_Bader_charge_e": [2.14, 2.22, 2.23, 2.23, 2.23, 2.23, 2.22, 1.68]}, "r²SCAN+rVV10_interfaces": {"bottom": {"outermost_cations_to_the_electrode's_first_plane_A": 2.46, "that_plane's_buckling_A": 0.08, "outermost_non-metals'_heights_beyond_those_cations_A": {"N": [0.26, 0.85, 0.85]}, "contacts_from_the_film_to_the_electrode": [{"pair": "N–Ti", "per_nm2": 25.3, "shortest_and_mean_A": [2.15, 2.28]}, {"pair": "Al–Ti", "per_nm2": 14.5, "shortest_and_mean_A": [2.62, 2.85]}, {"pair": "Sc–Ti", "per_nm2": 14.5, "shortest_and_mean_A": [2.69, 3.19]}], "Bader_charge_of_the_electrode's_nearer_half_e_per_nm2": 6.03, "outermost_non-metals'_mean_Bader_charges_e": {"N": -2.18}, "search": "PET-MAD relaxed 192 structures, and DFT tried 2. In J/m² over the chosen one they had 0.00, 0.37 in r²SCAN+rVV10, roughly, and 0.00, 0.29 on PET-MAD."}, "top": {"outermost_cations_to_the_electrode's_first_plane_A": 2.66, "that_plane's_buckling_A": 0.21, "outermost_non-metals'_heights_beyond_those_cations_A": {"N": [-0.59, -0.59, -0.52]}, "contacts_from_the_film_to_the_electrode": [{"pair": "Sc–Ti", "per_nm2": 25.3, "shortest_and_mean_A": [2.88, 3.76]}, {"pair": "Al–Ti", "per_nm2": 21.7, "shortest_and_mean_A": [3.03, 3.05]}], "Bader_charge_of_the_electrode's_nearer_half_e_per_nm2": 0.64, "outermost_non-metals'_mean_Bader_charges_e": {"N": -2.23}, "search": "PET-MAD relaxed 192 structures, and DFT tried 4. In J/m² over the chosen one they had 0.00, 0.31, 0.34, 0.40 in r²SCAN+rVV10, roughly, and 0.00, 0.09, 0.14, 0.22 on PET-MAD."}}, "r²SCAN+rVV10_structure": {"formula": "N24Sc8Al16Ti16B24", "cell_A": [[5.636, 0.0, 0.0], [-2.818, 4.905, 0.0], [-1.237, 2.466, 32.47]], "atoms_x_y_z_A": "Ti 1.77 4.90 -5.73; Ti 3.18 2.45 -5.73; Ti -1.05 4.90 -5.73; Ti 0.36 2.45 -5.73; B 1.77 3.26 -4.09; B 4.59 1.63 -4.09; B 0.36 4.08 -4.07; B 3.18 0.81 -4.07; B 1.77 1.63 -4.07; B -1.05 3.26 -4.07; B 3.18 4.09 -4.07; B 0.36 0.81 -4.07; Ti 3.18 2.49 -2.48; Ti 1.75 4.90 -2.47; Ti 0.37 2.41 -2.47; Ti -1.03 4.90 -2.40; N 4.57 1.77 -0.85; N 1.75 3.14 -0.85; N 1.99 0.00 -0.26; Al -0.01 3.24 -0.02; Al 2.81 1.67 -0.02; Sc 2.74 4.90 0.03; N 0.15 3.08 1.83; N 2.97 1.84 1.83; N 5.51 0.01 2.17; Sc 1.99 0.01 2.36; Al -0.92 1.70 2.53; Al 1.90 3.22 2.53; N -1.01 1.81 4.38; N 1.81 3.11 4.38; N 2.07 0.01 4.51; Sc 5.61 0.01 4.87; Al 0.04 3.24 5.01; Al 2.86 1.68 5.01; N 0.11 3.14 6.87; N 2.92 1.78 6.87; N 5.52 0.01 7.02; Sc 1.96 0.01 7.43; Al -0.93 1.68 7.48; Al 1.89 3.24 7.48; N -1.00 1.78 9.36; N 1.82 3.14 9.36; N 2.04 0.01 9.55; Sc 5.60 0.01 9.94; Al 0.04 3.23 9.98; Al 2.86 1.69 9.98; N 0.11 3.14 11.86; N 2.93 1.79 11.86; N 5.52 0.01 12.08; Sc 1.98 0.01 12.44; Al -0.93 1.70 12.49; Al 1.89 3.22 12.49; N -1.01 1.81 14.36; N 1.80 3.12 14.36; N 2.06 0.01 14.58; Sc 5.58 0.01 14.88; Al 0.04 3.22 15.01; Al 2.86 1.70 15.01; N 0.12 3.11 16.89; N 2.94 1.81 16.89; N 5.47 0.01 16.96; Sc 1.93 0.01 17.40; Al -0.92 1.66 17.52; Al 1.90 3.26 17.52; Ti 4.79 0.01 20.06; Ti 3.34 2.44 20.10; Ti 0.52 2.48 20.11; Ti 1.95 0.01 20.28; B -0.87 1.65 21.74; B 1.94 3.28 21.74; B -2.29 4.09 21.76; B 0.53 0.83 21.76; B 3.36 0.83 21.76; B -0.88 3.27 21.77; B 0.54 4.10 21.77; B 1.94 1.65 21.77; Ti 3.35 2.46 23.42; Ti 4.76 0.01 23.42; Ti 0.53 2.46 23.42; Ti 1.94 0.01 23.42; B -2.28 4.10 25.08; B -0.88 3.28 25.08; B -0.87 1.64 25.08; B 0.53 0.82 25.08; B 0.53 4.10 25.08; B 1.94 3.28 25.08; B 1.94 1.64 25.08; B 3.35 0.82 25.08"}}, "notes_on_the_results": {"doubts": ["In this stack, spin moves r²SCAN+rVV10's barriers by up to 0.130 eV (4.0% of its gap), and the voltage across the film from 1.186 to 1.089 V (by 8%)."]}, "run_times": ["r²SCAN+rVV10 relaxation of the film's bulk crystal in VASP (12 atoms): 1,844 s on 32 vCPUs (AMD EPYC).", "r²SCAN+rVV10, PBEsol, LDA, RPBE, TASK band edges of the film's bulk crystal in VASP (12 atoms): 82 s on 32 vCPUs (Intel Xeon).", "HSE06 band edges of the film's bulk crystal in VASP (12 atoms): 927 s on 32 vCPUs (AMD EPYC).", "r²SCAN+rVV10 Berry phases and PBEsol optical permittivity of the film's bulk crystal in VASP (12 atoms): 672 s on 32 vCPUs (AMD EPYC).", "r²SCAN+rVV10 relaxation of an electrode's bulk crystal in VASP (3 atoms): 195 s on 16 vCPUs (AMD EPYC).", "search for an interface's structure with the learned potential PET-MAD, 2 runs (64 atoms): 197 to 275 s each on 32 vCPUs (AMD EPYC, Intel Xeon).", "first relaxation of a capacitor with the learned potential PET-MAD, 6 runs (76 to 88 atoms): 9 to 17 s each on 8 vCPUs (AMD EPYC, Intel Xeon).", "r²SCAN+rVV10 relaxation of a capacitor in VASP, with steps from PET-MAD, 6 runs (76 to 88 atoms): 798 to 1,362 s each on 32 vCPUs (AMD EPYC, Intel Xeon).", "r²SCAN+rVV10 single point of a capacitor in VASP, with Bader charges by critic2 (88 atoms): 669 s on 32 vCPUs (AMD EPYC).", "PBEsol, LDA, RPBE single points of a capacitor in VASP (88 atoms): 483 s on 32 vCPUs (AMD EPYC).", "PBEsol single point of a capacitor in VASP (88 atoms): 371 s on 32 vCPUs (AMD EPYC).", "r²SCAN+rVV10 single point of a capacitor with spin in VASP (88 atoms): 1,229 s on 32 vCPUs (AMD EPYC).", "TASK single point of a capacitor in VASP (88 atoms): 549 s on 32 vCPUs (AMD EPYC).", "r²SCAN+rVV10 band edges and Berry phase of a crystal that repeats the film's middle in VASP (12 atoms): 89 s on 32 vCPUs (AMD EPYC)."]}